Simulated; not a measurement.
{"formula": "C8H20I4N4Zn", "space_group": "P-1", "property": "Bader charges", "method": {"name": "r²SCAN+rVV10, with Bader's analysis of the density", "program": "our DFT code", "known_error": "In our tests on over 100 crystals, our DFT code's and VASP's mean charges of an element differed by 0.01 e in the median, and by about 0.3 e at most, in perchlorates, where our DFT code's match a calculation with all the electrons."}, "notes": ["Sites are numbered by element in the order of the structure's list, and are given only where an element's atoms differ by 0.05 e or more.", "A Bader charge is not an oxidation state: in a salt it's usually smaller, and in an alloy it also counts how the atoms share the space.", "Our own script averages the atoms' charges, and gives any maximum of the density on a bond between two like atoms of a non-metal or metalloid to those atoms.", "The values leave out spin–orbit coupling.", "The remaining notes are on the crystal's structure and ground state.", "In a crystal of molecules, the gap in r²SCAN+rVV10 was typically 35 to 45% narrower than by G₀W₀ in our tests.", "With spin–orbit coupling a gap in r²SCAN+rVV10 is usually too narrow, so it needn't be nearer the real one than the gap without."], "caution": "The crystal's structure or ground state is in some doubt; see the notes after the results.", "structure": {"cell": {"a": 8.326, "b": 9.058, "c": 12.116, "alpha": 95.04, "beta": 103.42, "gamma": 91.29}, "sites": [["N", "2i", 0.2003, 0.1917, 0.3655], ["N", "2i", 0.2264, 0.4649, 0.2758], ["N", "2i", 0.245, 0.0452, 0.1607], ["N", "2i", 0.2687, 0.319, 0.071], ["H", "2i", 0.0993, 0.1482, 0.3874], ["H", "2i", 0.1542, 0.3773, 0.4665], ["H", "2i", 0.1321, 0.5237, 0.2957], ["H", "2i", 0.1612, 0.906, 0.2658], ["H", "2i", 0.1712, -0.0218, 0.0956], ["H", "2i", 0.1891, 0.3576, 0.0035], ["H", "2i", 0.2022, 0.5993, 0.1426], ["H", "2i", 0.2557, 0.1293, 0.9576], ["H", "2i", 0.3461, 0.3008, 0.5207], ["H", "2i", 0.3401, 0.0207, 0.4465], ["H", "2i", 0.3727, 0.8874, 0.2654], ["H", "2i", 0.3826, 0.5375, 0.4369], ["H", "2i", 0.3907, 0.6331, 0.2467], ["H", "2i", 0.4437, 0.1344, 0.3717], ["H", "2i", 0.4521, 0.9878, 0.093], ["H", "2i", 0.4532, 0.3879, 0.3596], ["H", "2i", 0.4335, 0.5014, 0.0683], ["H", "2i", 0.4536, 0.2195, -0.0027], ["H", "2i", 0.4856, 0.1419, 0.196], ["H", "2i", 0.4926, 0.393, 0.1833], ["Zn", "2i", 0.1342, 0.2512, 0.1925], ["C", "2i", 0.2607, 0.3271, 0.4423], ["C", "2i", 0.2756, 0.9671, 0.2647], ["C", "2i", 0.3251, 0.0783, 0.3692], ["C", "2i", 0.3012, 0.5461, 0.1992], ["C", "2i", 0.3432, 0.4348, 0.3814], ["C", "2i", 0.3461, 0.1879, 0.029], ["C", "2i", 0.3947, 0.0862, 0.1233], ["C", "2i", 0.3862, 0.4403, 0.129], ["I", "2i", 0.169, 0.7542, 0.9188], ["I", "2i", 0.1824, 0.364, 0.7594], ["I", "2i", 0.1984, 0.0602, 0.6639], ["I", "2i", 0.2091, 0.7491, 0.5631]], "relaxed_in": "r²SCAN+rVV10", "starting_structure": "a measured one from the Crystallography Open Database"}, "values": {"mean_charges_e": {"N": -1.14, "H": 0.11, "Zn": 1.1, "C": 0.32, "I": -0.33}, "charges_of_unlike_sites_e": {"H1": 0.41, "H2": 0.05, "H3": 0.41, "H4": 0.04, "H5": 0.4, "H6": 0.4, "H7": 0.05, "H8": 0.04, "H9": 0.03, "H10": 0.04, "H11": 0.03, "H12": 0.03, "H13": 0.02, "H14": 0.04, "H15": 0.03, "H16": 0.03, "H17": 0.03, "H18": 0.03, "H19": 0.04, "H20": 0.04, "I1": -0.56, "I2": -0.32, "I3": -0.04, "I4": -0.41}, "mean_basin_volumes_Å3": {"N": 10.8, "H": 6.2, "Zn": 12.1, "C": 7.7, "I": 49.0}}, "ground_state": {"method": "r²SCAN+rVV10", "program": "our DFT code", "energy_above_hull_meV_per_atom": 150, "magnetic_order": "none"}, "notes_on_the_results": {"notes": ["The remaining notes are on the crystal's structure and ground state.", "Its volume ends 5% smaller than in the measured structure from which it began. The calculation leaves out thermal and zero-point expansion.", "The ground state's band edges weren't searched for again with spin–orbit coupling, so its gap with that may be too wide."]}, "run_times": {"this_property": ["Our DFT code, r²SCAN+rVV10 single point with Bader charges (74 atoms, 48 k-points): 84 s on 16 vCPUs (Intel Xeon)."]}}